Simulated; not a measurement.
{"formula": "MnPtAuZn", "space_group": "P4mm", "property": "plasma frequency and Fermi velocity", "method": {"name": "r²SCAN", "program": "The DFT code and BoltzTraP2 26.3.1", "known_error": "In our tests on 28 metals, its plasma frequencies missed the measured ones by 13% in the median and were mostly too high, most of all in the magnets Fe and FeSn, at 1.7 and 2.6 times the measured."}, "notes": ["BoltzTraP2 interpolated the bands from 387 irreducible k-points. The sums over the Fermi surface are at 300 K, without spin–orbit coupling. The plasma frequency is Drude's, unscreened. All electrons are taken to have one mean free path λ, which isn't calculated. Correlations that make electrons heavier are left out.", "These are the figures of the magnetic order that is given, and can change much with that order.", "The remaining notes are on the crystal's structure and ground state.", "r²SCAN can give a metal moments that are too large, or that the real one lacks, and can choose the wrong order."], "structure": {"cell": {"a": 2.87, "c": 7.367}, "sites": [["Mn", "1a", 0, 0, 0], ["Pt", "1b", 0.5, 0.5, 0.2397], ["Au", "1b", 0.5, 0.5, 0.7324], ["Zn", "1a", 0, 0, 0.4741]], "relaxed_in": "r²SCAN", "starting_structure": "a calculated one from the Alexandria database"}, "values": {"plasma_frequency_eV": 4.25, "rms_fermi_velocity_1e5_m_per_s": 6.34, "resistivity_times_mean_free_path_1e-16_ohm_m2": 18.8, "lowest_plasma_frequency_eV": 3.9, "highest_plasma_frequency_eV": 4.42, "resistivity_times_mean_free_path_along_best_axis_1e-16_ohm_m2": 17.7, "resistivity_times_mean_free_path_along_worst_axis_1e-16_ohm_m2": 21.4}, "ground_state": {"method": "r²SCAN", "program": "dft", "energy_above_hull_meV_per_atom": 8, "magnetic_order": "antiferromagnetic"}, "notes_on_the_results": {"notes": ["The plasma frequency is 4.42 eV in the ab plane and 3.90 along c, with a root mean square of 4.25. On their own k-mesh, these sums have 0.26 states per eV and atom at the Fermi level.", "The resistivity times λ is 17.7 × 10⁻¹⁶ Ω m² in the ab plane and 21.4 along c, with a harmonic mean of 18.8."]}, "run_times": {"this_property": ["r²SCAN single point with band energies, 5 runs (8 atoms, 800 k-points, spin-polarised): from 16 s (bands at 65 k-points) to 48 s (bands at 320 k-points) on 16 vCPUs (AMD EPYC), summing to 2.8 min.", "BoltzTraP2, band interpolation and Boltzmann transport, 3 runs (8 atoms, 12 bands): from 15 s (65 irreducible k-points) to 20 s (161 irreducible k-points) on 4 vCPUs (AMD EPYC), summing to 51 s.", "Together these used 48 vCPU-minutes."]}}